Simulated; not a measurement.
{"film": "silicon-rich hydrogenated amorphous silicon nitride (SiN:H) with 13% H", "guest": "V", "charge": "0", "method": "Plane-wave PAW DFT in our DFT code, at Γ, in fixed periodic cells with one added atom of the guest. Many starts were proposed by a learned potential, and r²SCAN found every structure here, with a cutoff of 330 eV, coarse grids and a held total spin. Energies are single points at those structures, with a free spin and the program's search for lower electronic states, in r²SCAN, r²SCAN+rVV10 and PBEsol at 570 eV, and in HSE06 and DD-PBE0 at 510 eV. (The cutoffs are smooth, and the program's warnings quote their upper ends, 10% higher.) Another method may prefer another site, spin or path than r²SCAN's. DD-PBE0 is PBE0 with 1/ε∞ of exact exchange, here 0.25. A full shell with a wide gap was tested for a magnetic state only in r²SCAN. There is no spin–orbit coupling, and no thermal or zero-point term. A cell's highest filled and lowest empty Kohn–Sham levels are given where they lie at the guest, shifted for its images, which can put them outside the gap.", "cells": "The film is modelled by 5 periodic cells, with no surface, which were chosen from 12 for a low energy and a wide gap. Each was built from chosen groups, with no dangling bond, by Wooten, Winer and Weaire's bond switching on our own rough springs, at a chosen 2.6 g/cm³, so its chemistry is assumed, and a deposited film has more defects. The learned potential PET-MAD-S 1.6 then relaxed each, with or without a brief anneal, and kept whichever of 50 or more local disturbances lowered it, and r²SCAN+rVV10 relaxed it to zero stress. This record uses 2 of them.", "check_against_measurements": "This film and charge haven't been checked. In the method's main check, which it missed, singly charged ions' barriers in SiO₂ and As₂Se₃ were about a quarter too low. Six looser comparisons were from 56% too low to 31% too high, and four disputed or doubtful measurements were missed by factors of 2 to 9.", "known_errors": "Cells' barriers scatter by a median 21% of their mean. A missed chain leaves a barrier too high, and a missed site too low. Searched twice as hard from another seed, 11 barriers under 2.8 eV moved by a mean of 7% (37% at worst). Higher ones are usually too high: 11 moved by a mean of 12% (39% at worst), mostly downwards. The RPA, at r²SCAN's structures, differed from 113 full shells' barriers by a mean of 4%, and VASP's r²SCAN from 14 barriers by 1%. In cells four times as large, 9 barriers at charge +1 moved by a mean of 1.4%, and 3 other saddles weren't found again. Real films have rarer and deeper traps, and other defects, than a few small cells do.", "film_alone": {"atoms_in_a_cell": {"Si": 52, "N": 56, "H": 16}, "density_g_per_cm3": 2.63, "r²SCAN_permittivity_at_Γ_as_a_median_of_three_cells": {"static": 7.06, "optical": 4.07}, "gap_at_Γ_eV": {"r²SCAN": 2.62, "r²SCAN+rVV10": 2.59, "PBEsol": 2.21, "HSE06": 3.29, "DD-PBE0": 4.03}, "flaws_summed_over_these_cells": {"Si with 3 bonds": 2}}, "definitions": "A cell's barrier is the highest top on the lowest chain of hops found that takes the guest from its lowest site to a site at least 10 Å away, and counts from the lowest site. The search, in r²SCAN, pulled the guest from the low sites in many directions, ran elastic bands between some of them, converged the saddles that mattered, and relaxed to both sides of each. The other methods were run only at the first site and r²SCAN's one or two highest tops, so they can miss their own highest. It's that atom's own barrier, with no field and no other defect. The charge is the whole cell's, and the barrier has no correction for its images. The film's strain energy is that of its atoms as they stand, with the guest taken away, over the untouched film. Its lasting change compares the last site with the first, each emptied and relaxed. Two of the film's atoms count as bonded up to 0.33 Å over their covalent radii's sum, unless both are Si, Ge, B or P and they share two or more N, O or C neighbours. A bond is listed as broken or made only if their distance also changes by over 0.5 Å, and a metal's contacts with metals, Si or Ge aren't listed.", "this_charge's_mean_energy_over_the_stablest_at_mid-gap_eV": {"r²SCAN": 0.0, "HSE06": 0.0}, "mean_barrier_eV": {"r²SCAN": 3.4, "r²SCAN+rVV10": 3.4, "PBEsol": 3.18, "HSE06": 3.29, "DD-PBE0": 3.31}, "methods_spread_percent_of_r²SCAN's": 6, "methods_agree_on_the_cells'_order": true, "rates": {"about": "log₁₀ of the rate a second of such a move, from each method's mean barrier, with an assumed prefactor of 10¹³ a second, no field, and the film and the charge unchanged. An error of 0.2 eV is 1.5 powers of ten at 400 °C.", "100 °C": {"r²SCAN": -32.9, "r²SCAN+rVV10": -32.9, "PBEsol": -29.9, "HSE06": -31.4, "DD-PBE0": -31.7, "r²SCAN's_slowest_and_fastest_cells": [-36.3, -29.4]}, "400 °C": {"r²SCAN": -12.5, "r²SCAN+rVV10": -12.5, "PBEsol": -10.8, "HSE06": -11.6, "DD-PBE0": -11.8, "r²SCAN's_slowest_and_fastest_cells": [-14.3, -10.5]}}, "by_cell": {"cell 1": {"search": "13 paths that a learned potential proposed, 523 pulls (134 of them drawing together atoms of the film that had lost a bond) and 20 bands met 341 sites and 55 converged saddles, in 24,445 force calls, of which the last 7,753 gained little or nothing.", "barrier_eV": {"r²SCAN": 3.14, "r²SCAN+rVV10": 3.15, "PBEsol": 2.93, "HSE06": 3.08, "DD-PBE0": 3.09}, "r²SCAN": {"lowest_site": {"film's_bonds_changed": {"broken": {"Si–H": 1, "Si–N": 1, "N–H": 1}, "made": {"Si–N": 1, "Si–H": 2}}, "neighbours_Å": "H 1.73, N 2.04, N 2.20, N 2.47, N 2.55", "cell's_moment_μB": 3.0, "guest's_Hirshfeld_moment_μB": 2.64, "highest_filled_level": {"over_the_film's_valence_edge_eV": 0.44, "share_on_the_guest": 0.73}, "film's_strain_energy_eV": 4.2, "atoms_within_3.6_Å_of_the_guest_xyz": "H 1.61 0.15 0.62; N -1.52 0.78 1.12; N 0.34 -1.93 1.01; N 1.70 -1.21 -1.32; Si 2.38 0.36 -0.79; N 1.45 1.92 -0.85; H -0.35 -1.76 -2.16; Si 1.67 -2.38 -0.08; H -1.65 -2.36 -1.08; Si -1.22 -2.68 1.37; Si 1.67 -1.67 2.25; Si -1.74 2.48 1.27; Si -2.67 -0.19 1.93; N -2.67 -1.76 1.16; Si 0.62 3.34 -0.32; H -0.18 1.31 3.21; N 1.85 -0.16 3.01; N -0.22 3.33 1.21"}, "highest_top": {"distance_from_the_lowest_site_Å": 7.0, "film's_bonds_changed_since_then": {"broken": {"Si–N": 1, "Si–H": 3, "N–H": 1}, "made": {"Si–H": 3, "Si–N": 1, "N–H": 1}}, "neighbours_Å": "N 2.00, H 2.06, H 2.06, N 2.19, N 2.29, N 2.68", "cell's_moment_μB": 3.0, "guest's_Hirshfeld_moment_μB": 2.58, "highest_filled_level": {"over_the_film's_valence_edge_eV": 0.27, "share_on_the_guest": 0.64}, "lowest_empty_level": {"over_the_film's_valence_edge_eV": 1.67, "share_on_the_guest": 0.67}, "film's_strain_energy_eV": 5.6, "atoms_within_3.6_Å_of_the_guest_xyz": "N 0.79 -1.54 -0.99; H 1.43 0.69 1.32; H -0.21 -1.71 -1.14; N -1.60 1.37 -0.61; N 1.01 1.83 -0.93; H 1.43 -1.59 1.26; Si 1.28 2.10 0.78; N -1.61 -1.95 0.88; Si -1.78 1.98 1.10; Si -0.57 2.38 -1.68; N -0.21 2.76 1.30; Si 1.12 -2.83 0.42; N -2.19 -0.90 -2.01; N -1.87 0.82 2.42; Si -2.39 -0.84 2.04; H 2.79 0.12 -1.83; Si -2.52 -2.08 -0.69; Si -2.93 0.66 -1.65; Si 2.57 1.58 -1.76; Si 1.17 -2.07 -2.59"}, "hops": [{"top_eV": 1.88, "neighbours_at_the_top_Å": "H 1.95, N 2.02", "next_site_eV": 0.48, "neighbours_there_Å": "H 1.89, H 2.06, N 2.20, N 2.24, N 2.25, N 2.32", "guest_moves_Å": 3.8, "film's_largest_move_Å": 0.5, "lesser_sites_passed": 1}, {"top_eV": 2.48, "neighbours_at_the_top_Å": "H 1.77, H 1.80, H 1.98, H 2.40, N 2.47, N 2.49", "next_site_eV": 0.69, "neighbours_there_Å": "H 1.67, N 2.11, N 2.24, N 2.27, N 2.36, Si 3.16", "guest_moves_Å": 4.5, "film's_largest_move_Å": 3.1, "lesser_sites_passed": 6}, {"top_eV": 3.12, "neighbours_at_the_top_Å": "H 1.64, H 2.04, N 2.12, H 2.31, N 2.33, Si 2.52", "next_site_eV": 1.35, "neighbours_there_Å": "H 1.81, H 1.86, H 1.99, H 1.99, N 2.04, N 2.80", "guest_moves_Å": 6.7, "film's_largest_move_Å": 4.9, "lesser_sites_passed": 9}, {"top_eV": 3.14, "neighbours_at_the_top_Å": "N 2.00, H 2.06, H 2.06, N 2.19, N 2.29, N 2.68", "next_site_eV": 1.37, "neighbours_there_Å": "H 1.82, H 1.88, N 2.10, N 2.23, N 2.62, N 2.76", "guest_moves_Å": 2.6, "film's_largest_move_Å": 1.8, "lesser_sites_passed": 3}, {"top_eV": 2.38, "neighbours_at_the_top_Å": "H 1.77, H 2.00, N 2.24, N 2.56", "next_site_eV": 1.39, "neighbours_there_Å": "H 1.89, H 1.93, N 2.05, N 2.34, N 2.40, Si 2.65", "guest_moves_Å": 2.4, "film's_largest_move_Å": 0.8}, {"top_eV": 2.06, "neighbours_at_the_top_Å": "H 1.70, N 1.99, N 2.15, H 2.22", "next_site_eV": 1.78, "neighbours_there_Å": "H 1.70, N 2.00, N 2.15, H 2.29, N 2.66", "guest_moves_Å": 1.8, "film's_largest_move_Å": 0.8}], "film's_bonds_changed_at_the_end": {"broken": {"Si–N": 2, "Si–H": 3, "N–H": 1}, "made": {"Si–H": 3, "Si–N": 1, "N–H": 1}}, "lasting_change_in_the_film_eV": -0.63}}, "cell 2": {"search": "11 paths that a learned potential proposed, 535 pulls (194 of them drawing together atoms of the film that had lost a bond) and 18 bands met 289 sites and 73 converged saddles, in 25,849 force calls, of which the last 7,837 gained little or nothing.", "barrier_eV": {"r²SCAN": 3.65, "r²SCAN+rVV10": 3.66, "PBEsol": 3.44, "HSE06": 3.5, "DD-PBE0": 3.53}, "r²SCAN": {"lowest_site": {"film's_bonds_changed": {"broken": {"Si–N": 1}}, "neighbours_Å": "H 1.82, H 1.85, N 2.09, Si 2.26, Si 2.34, Si 2.59", "cell's_moment_μB": 1.0, "guest's_Hirshfeld_moment_μB": 0.74, "highest_filled_level": {"over_the_film's_valence_edge_eV": 0.72, "share_on_the_guest": 0.34}, "lowest_empty_level": {"over_the_film's_valence_edge_eV": 1.83, "share_on_the_guest": 0.34}, "film's_strain_energy_eV": 2.95, "atoms_within_3.6_Å_of_the_guest_xyz": "H -0.97 0.20 -1.53; H -0.89 1.57 0.41; N 1.55 0.96 -1.03; Si -0.50 -1.34 1.76; Si -1.89 -0.93 -0.85; Si -0.12 1.38 1.80; Si 1.65 -1.49 0.71; Si 0.48 -2.15 -1.37; Si 2.15 2.09 0.09; Si 1.45 0.44 -2.65; N 1.29 2.33 1.66; N 0.63 -2.63 1.62; N -1.31 -2.47 -1.45; N 0.96 -1.27 -2.80"}, "highest_top": {"distance_from_the_lowest_site_Å": 7.9, "film's_bonds_changed_since_then": {"broken": {"Si–N": 1, "Si–H": 1}, "made": {"Si–N": 1}}, "neighbours_Å": "H 1.68, N 1.99, N 2.07, Si 2.17, Si 2.24, Si 2.33, N 2.83", "cell's_moment_μB": 1.0, "guest's_Hirshfeld_moment_μB": 1.05, "highest_filled_level": {"over_the_film's_valence_edge_eV": 1.0, "share_on_the_guest": 0.57}, "lowest_empty_level": {"over_the_film's_valence_edge_eV": 2.03, "share_on_the_guest": 0.46}, "film's_strain_energy_eV": 5.8, "atoms_within_3.6_Å_of_the_guest_xyz": "H -0.27 0.79 1.46; N -0.24 -1.27 -1.52; N -0.21 2.01 -0.48; Si 1.54 1.52 -0.08; Si -1.48 -0.95 1.39; Si 0.98 -0.23 -2.10; H -0.36 2.14 -1.48; Si -1.61 2.00 0.60; N -2.48 0.50 1.01; N 1.98 -1.46 1.39; N -0.60 -1.19 2.85; H 1.71 2.63 1.23; Si 0.75 -2.18 2.52; N 0.43 0.88 -3.32; Si -1.46 -1.88 -2.51; Si 2.78 -0.04 2.15; N -2.25 -2.46 1.16"}, "hops": [{"top_eV": 2.38, "top_is": "a site with next to no barrier beside it", "neighbours_at_the_top_Å": "N 2.11, Si 2.31, Si 2.38, N 2.41, N 2.62, Si 2.64", "next_site_eV": 1.05, "neighbours_there_Å": "H 1.93, N 2.27, Si 2.35, N 2.42, Si 2.47, Si 2.49", "guest_moves_Å": 2.9, "film's_largest_move_Å": 0.8, "lesser_sites_passed": 3}, {"top_eV": 1.41, "neighbours_at_the_top_Å": "H 2.00, N 2.19, Si 2.28, H 2.34, N 2.50, Si 2.50, Si 2.87", "next_site_eV": 1.4, "neighbours_there_Å": "H 1.72, H 1.88, N 2.20, N 2.21, N 2.26", "guest_moves_Å": 1.8, "film's_largest_move_Å": 1.8, "lesser_sites_passed": 2}, {"top_eV": 3.65, "neighbours_at_the_top_Å": "H 1.68, N 1.99, N 2.07, Si 2.17, Si 2.24, Si 2.33, N 2.83", "next_site_eV": 1.99, "neighbours_there_Å": "H 1.64, N 1.96, N 2.08, Si 2.27, Si 2.30", "guest_moves_Å": 4.6, "film's_largest_move_Å": 1.6, "lesser_sites_passed": 8}, {"top_eV": 2.31, "neighbours_at_the_top_Å": "N 1.85, N 2.28, N 2.44, Si 2.46", "next_site_eV": 1.66, "neighbours_there_Å": "N 1.93, H 2.18, N 2.19, N 2.33, Si 2.38", "guest_moves_Å": 1.9, "film's_largest_move_Å": 1.3, "lesser_sites_passed": 1}, {"top_eV": 2.5, "neighbours_at_the_top_Å": "N 1.96, H 2.02, H 2.02, N 2.27", "next_site_eV": 1.77, "neighbours_there_Å": "H 1.82, N 2.19, N 2.23, Si 2.35, Si 2.50, N 2.53, Si 2.54", "guest_moves_Å": 2.2, "film's_largest_move_Å": 1.2, "lesser_sites_passed": 1}, {"top_eV": 2.95, "neighbours_at_the_top_Å": "H 1.74, N 2.06, H 2.12, N 2.33, Si 2.34, N 2.70", "next_site_eV": 2.17, "neighbours_there_Å": "H 1.65, H 1.78, N 2.34, N 2.38, Si 2.52, N 2.62", "guest_moves_Å": 2.5, "film's_largest_move_Å": 1.7}], "film's_bonds_changed_at_the_end": {"broken": {"Si–H": 1}, "made": {"Si–N": 1}}, "lasting_change_in_the_film_eV": 0.0}}}, "run_times": ["further relaxations at one charge, in r²SCAN at the searches' cutoff, in our DFT code, 2 runs (125 atoms): 158 to 248 s each on one H100.", "a stretch of the search for hops, in r²SCAN at the searches' cutoff, in our DFT code, 5 runs (125 atoms): 1,000 to 4,249 s each on one H100.", "searches for saddles and their ends with a learned potential, and not DFT, 4 runs (125 atoms): 536 to 728 s each on one shared H100.", "saddles from proposed paths, in r²SCAN at the searches' cutoff, in our DFT code, 2 runs (125 atoms): 743 to 1,020 s each on one H100.", "bands that could complete a lower chain, in r²SCAN at the searches' cutoff, in our DFT code, 2 runs (125 atoms): 61 to 104 s each on one H100.", "single points in r²SCAN, with the search for lower states, in our DFT code, 8 runs (124 to 125 atoms): 63 to 776 s each on 8 vCPUs (AMD EPYC 9755).", "single points in r²SCAN, then r²SCAN+rVV10, then PBEsol, with the search for lower states, in our DFT code, 5 runs (125 atoms): 151 to 301 s each on 8 vCPUs (AMD EPYC 9755).", "single points in HSE06, then DD-PBE0, with the search for lower states, in our DFT code, 5 runs (125 atoms): 23 to 49 s each on one H100.", "relaxations of the film with the guest taken out, in r²SCAN at the searches' cutoff, in our DFT code, 2 runs (124 atoms): 341 to 375 s each on 4 vCPUs (AMD EPYC 9755)."]}